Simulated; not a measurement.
{"formula": "MgIn8Ga6", "space_group": "R-3", "property": "electric field gradients and quadrupole couplings", "method": {"name": "r²SCAN", "program": "dft", "known_error": "In our tests on 74 crystals, 83 quadrupole couplings of various elements lay typically 10% from the measured ones, and within 25% four times in five, though small ones can be far off."}, "notes": ["The gradients are for atoms at rest. Vzz is the tensor's principal value of largest size. A coupling is the size of eQVzz/h, for the isotope's tabulated quadrupole moment Q (Stone, IAEA, INDC(NDS)-0833, 2021). A site's number counts its element's sites in the structure's order.", "Spin–orbit coupling is left out, which can move the gradients at and beside In. In our tests it moved some heavy elements' by next to nothing, and Bi's in Bi₂Se₃ by over half.", "At Mg, In1 and In2, a coarser mesh of k-points may change the gradient by up to a quarter, or by 0.04 × 10²¹ V/m² where it is small."], "caution": "Some of these results are doubtful; see the notes after them.", "structure": {"cell": {"a": 7.559, "c": 21.914}, "sites": [["Mg", "3a", 0, 0, 0], ["In", "6c", 0, 0, 0.3335], ["In", "18f", -0.0019, 0.3342, 0.2084], ["Ga", "18f", 0.0002, 0.6647, 0.9301]], "relaxed_in": "r²SCAN", "starting_structure": "a calculated one from the Alexandria database"}, "values": {"sites": {"Mg": {"Vzz_1e21_V_per_m2": 0.46, "asymmetry": 0.0, "isotope": "25Mg", "quadrupole_coupling_size_MHz": 2.19, "highest_NQR_line_MHz": 0.658}, "In1": {"Vzz_1e21_V_per_m2": 3.6, "asymmetry": 0.0, "isotope": "115In", "quadrupole_coupling_size_MHz": 67.2, "highest_NQR_line_MHz": 11.2}, "In2": {"Vzz_1e21_V_per_m2": 1.5, "asymmetry": 0.9, "isotope": "115In", "quadrupole_coupling_size_MHz": 28.0, "highest_NQR_line_MHz": 4.35}, "Ga": {"Vzz_1e21_V_per_m2": 2.22, "asymmetry": 0.64, "Vzz_axis": "towards a neighbouring In", "isotope": "69Ga", "quadrupole_coupling_size_MHz": 9.16, "highest_NQR_line_MHz": 4.88}}}, "ground_state": {"method": "r²SCAN", "program": "dft", "energy_above_hull_meV_per_atom": 83, "magnetic_order": "none"}, "notes_on_the_results": {"notes": ["At Ga, a coarser mesh of k-points changes the gradient by 5%.", "By Löwdin's projections, Ga's p orbital along the axis of Vzz holds 0.68 electrons, and the two across it 0.75 each on average. These counts move charge from anions to cations, so they compare only between sites with like neighbours, and to about 0.03 electron. In our tests an imbalance of under 0.2 electron followed the gradient poorly.", "Where the asymmetry is near 1, Vzz's sign and axis say little.", "The remaining notes are on the crystal's structure and ground state.", "The crystal's relaxation moved far from the starting structure."]}, "run_times": {"this_property": ["r²SCAN single point with electric field gradients, 2 runs (15 atoms): 10 s (320 k-points) and 21 s (648 k-points) on 16 vCPUs (Intel Xeon).", "r²SCAN single point (15 atoms, 320 k-points): 24 s on 16 vCPUs (Intel Xeon).", "Together these used 15 vCPU-minutes."]}}